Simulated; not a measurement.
{"formula": "C20H14N2", "space_group": "P-1", "property": "Bader charges", "method": {"name": "r²SCAN+rVV10, with Bader's analysis of an all-electron density by linearised augmented plane waves (LAPW), on the structure that was relaxed by PAW", "program": "dft", "known_error": "We give no figure for the error by LAPW, which is used since the crystal has a C–C bond under 1.3 Å. How the electrons of a short C–C bond, triple or double, are divided between its two carbons is sensitive to the method and the basis, so those carbons' own charges are less sure than an element's mean."}, "notes": ["Sites are numbered by element in the order of the structure's list, and are given only where an element's atoms differ by 0.05 e or more.", "A Bader charge is not an oxidation state: in a salt it's usually smaller, and in an alloy it also counts how the atoms share the space.", "Our own script averages the atoms' charges, and gives any maximum of the density on a bond between two like atoms of a non-metal or metalloid to those atoms.", "The remaining notes are on the crystal's structure and ground state.", "In a crystal of molecules, the gap in r²SCAN+rVV10 was typically 35 to 45% narrower than by G₀W₀ in our tests."], "values": {"mean_charges_e": {"C": 0.07, "H": 0.08, "N": -1.27}, "charges_of_unlike_sites_e": {"C1": 0.01, "C2": 0.57, "C3": -0.02, "C4": -0.02, "C5": 0.57, "C6": -0.04, "C7": 0.0, "C8": -0.4, "C9": 0.0, "C10": 0.06, "H1": 0.06, "H2": 0.26, "H3": 0.05, "H4": 0.06, "H5": 0.04, "H6": 0.04, "H7": 0.03}, "mean_basin_volumes_Å3": {"C": 11.7, "H": 6.1, "N": 15.4}}, "structure": {"cell": {"a": 6.265, "b": 7.34, "c": 8.389, "alpha": 79.94, "beta": 73.38, "gamma": 73.48}, "sites": [["C", "2i", 0.0118, 0.0813, 0.0348], ["C", "2i", 0.1394, 0.6619, 0.7885], ["C", "2i", 0.1706, 0.8125, 0.8514], ["C", "2i", 0.2184, 0.1372, 0.9909], ["C", "2i", 0.2332, 0.289, 0.0613], ["C", "2i", 0.2569, 0.6643, 0.3], ["C", "2i", 0.287, 0.0664, 0.4622], ["C", "2i", 0.3354, 0.763, 0.3577], ["C", "2i", 0.3649, 0.183, 0.5335], ["C", "2i", 0.4203, 0.8817, 0.4279], ["H", "2i", 0.1209, 0.1172, 0.4336], ["H", "2i", 0.1806, 0.5767, 0.2526], ["H", "2i", 0.2816, 0.5789, 0.7009], ["H", "2i", 0.26, 0.3251, 0.5595], ["H", "2i", 0.3367, 0.8456, 0.8086], ["H", "2i", 0.3685, 0.0651, 0.9027], ["H", "2i", 0.3936, 0.333, 0.0264], ["N", "2i", 0.059, 0.3893, 0.1706]], "relaxed_in": "r²SCAN+rVV10", "starting_structure": "a measured one from the Crystallography Open Database"}, "ground_state": {"method": "r²SCAN+rVV10", "program": "dft", "energy_above_hull_meV_per_atom": 304, "magnetic_order": "none"}, "notes_on_the_results": {"notes": ["The remaining notes are on the crystal's structure and ground state.", "Its volume ends 7% smaller than in the measured structure from which it began. The calculation leaves out thermal and zero-point expansion."]}, "run_times": {"this_property": ["r²SCAN+rVV10 all-electron LAPW single point with Bader charges (36 atoms, 120 k-points): 3.1 min on 16 vCPUs (Intel Xeon)."]}}